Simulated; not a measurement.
{"material": "amorphous SiO₂/largely crystalline HfO₂ with an oxide layer of 75% Be and 25% Mg", "family": "dipole layers between amorphous silica and largely crystalline hafnia", "design": {"dopant": "Be", "codopant": "Mg", "share": 25}, "added_cations_1e14_per_cm2": {"Be": 5.44, "Mg": 1.81}, "method": "Learned potentials made this structure. NEP89 quenched the two films, and PET-MAD relaxed them, and then, with every mass set to 25 u, melted the middle of the stack at 5000 K, held it at 3200 K for 4.5 ps, cooled it to 1400 K in 9 ps and then to 100 K, and relaxed it. r²SCAN at 500 eV (PAW, Γ point, dipole correction) then relaxed it for up to 12 steps, towards 0.12 eV/Å. Atoms tagged 0 stayed where the potentials put them, and those tagged 2 moved as one body. The undoped stacks' and crystalline oxides' values were calculated beforehand in the DFT code, with the same PAW files. A threshold shift is the vacuum step of a blank, which is the same stack with a layer of HfO₂, less this stack's.", "check_against_measurements": "This method missed its check: for six elements, differences between mean shifts were 0.32 V off, where 0.25 was allowed and predicting no change gives 0.44. That supports a large change's direction, and not its size. The other quantities are unchecked. No measured shift was compared for Be.", "limits": "There is no silicon channel, gate metal or fixed charge, and the layer was put at the interface by hand. The potentials have no explicit long-range electrostatics. PET-MAD's energies favour large dipoles more than r²SCAN's do, so it probably exaggerates differences between layers. The slab's free faces can set its gap. The melt's height is fixed by an assumed volume for each oxide, which the added thickness mostly repeats.", "note": "This is one small glass. Its step scatters from glass to glass by 0.6 to 1.2 V, depending on the layer, so only the mean of many is a prediction. A state's shares are as the DFT code divides it among the atoms, and another division would give other shares.", "zero_of_the_shifts": "The blank only adds HfO₂ to HfO₂, which should shift nothing, yet its vacuum step lies 0.26 ± 0.05 V from that of the stack with no layer, for an unknown cause. So the zero of these shifts is unsure by about that much, and those from the blank were mostly more negative than the measured ones.", "threshold_shift_of_all_cells_V": {"mean": 0.016, "standard_error": 0.08, "cells": 127, "mean_from_the_stack_with_no_layer": 0.277}, "r2SCAN": {"vacuum_step_hafnia_less_silica_eV": -1.691, "slab_gap_eV": 4.138, "highest_filled_state_shares": {"O": 0.92, "Si": 0.0, "Hf": 0.05, "Be": 0.01, "Mg": 0.01}, "lowest_empty_state_shares": {"O": 0.4, "Si": 0.0, "Hf": 0.6, "Be": 0.0, "Mg": 0.0}, "threshold_shift_V": 0.276, "largest_force_left_eV_per_angstrom": 0.103, "dopants": {"Be": {"effective_coordination_number": 3.25, "oxygen_bond_angstrom": 1.575, "share_of_its_oxygens_on_Si": 0.32, "share_of_its_oxygens_on_Hf": 0.79}, "Mg": {"effective_coordination_number": 5.17, "oxygen_bond_angstrom": 2.121, "share_of_its_oxygens_on_Si": 0.36, "share_of_its_oxygens_on_Hf": 0.64}}, "Si_O_Si_bridges": 44, "oxygens_on_one_Si": 8, "O_O_bonds": 0}, "structure_from_the_learned_potentials": {"cell_angstrom": [10.5, 10.5, 28.0], "elements": "O O O O O Si Si O Si Si Si O Si Si O O O Si O Si Si O O Si Si Si O O O O O Si O O O O O O O O Si O O O Si O O O O O O O O Si O O O Si Si O Si Si Si O Si O Si O O O O O Hf O O O Hf O Hf O O O O O O O Hf O O O Hf Hf O O O O Hf O O O O O O Hf Hf O Hf O Hf O O Hf O O Hf Hf O O Hf O Hf O Hf O Hf O Hf O O Hf O Hf O O Hf O O O O O O O Hf Hf O Be Be O Be Mg O Be O O Be O Be O O Mg", "tags": "1010110000001111001011010011000100110011101000010101110010110100101101102112222212121122122122212121111111122221112221122112111222121212212112111111111111111111", "positions_angstrom": [[9.715, 7.614, 10.518], [6.463, 9.793, 5.429], [8.032, 6.638, 12.141], [7.145, 3.904, 5.809], [5.802, 5.429, 12.7], [9.362, 0.867, 9.21], [5.062, 9.721, 6.267], [4.737, 3.018, 6.353], [2.286, 0.317, 6.346], [1.471, 7.931, 7.615], [6.609, 5.971, 8.702], [3.157, 4.156, 8.083], [1.412, 4.785, 12.321], [9.42, 6.241, 11.321], [1.331, 8.229, 9.221], [0.777, 3.482, 12.994], [5.326, 6.929, 8.327], [5.747, 4.28, 6.544], [2.57, 5.228, 13.386], [3.699, 2.698, 7.542], [0.344, 8.769, 10.397], [4.189, 1.755, 11.684], [3.79, 0.089, 5.71], [5.701, 5.197, 14.271], [8.681, 3.822, 6.377], [6.807, 9.943, 8.696], [10.082, 10.156, 10.016], [3.059, 7.873, 13.29], [4.597, 8.189, 6.157], [6.177, 4.528, 8.095], [0.676, 4.201, 8.721], [3.779, 1.398, 10.121], [8.748, 3.639, 7.997], [8.982, 10.395, 5.489], [0.226, 5.932, 12.228], [6.642, 5.771, 10.258], [1.889, 9.407, 7.058], [8.011, 6.479, 7.981], [9.699, 2.29, 9.941], [7.728, 0.724, 9.159], [2.11, 3.831, 9.411], [4.516, 2.015, 8.761], [1.0, 6.354, 15.443], [9.978, 0.842, 7.706], [9.97, 1.032, 6.09], [5.452, 10.163, 7.806], [8.366, 7.775, 5.666], [2.355, 2.243, 9.897], [2.732, 6.909, 7.363], [1.128, 9.004, 11.81], [0.962, 0.732, 5.482], [1.168, 9.14, 14.605], [4.027, 10.203, 10.215], [2.011, 9.05, 13.187], [9.45, 2.54, 5.73], [2.49, 1.681, 7.22], [5.339, 7.668, 11.53], [7.912, 9.303, 6.008], [5.181, 9.237, 11.028], [6.469, 9.197, 10.052], [9.066, 6.73, 6.721], [6.462, 6.484, 11.673], [4.341, 6.862, 7.018], [4.889, 5.607, 6.113], [4.28, 0.673, 12.93], [9.337, 5.275, 6.039], [9.696, 3.787, 9.292], [5.297, 10.009, 12.43], [0.046, 7.358, 7.051], [2.124, 4.644, 10.827], [9.232, 4.929, 10.35], [7.828, 9.237, 7.641], [9.546, 9.477, 21.031], [9.178, 6.013, 18.903], [2.656, 2.484, 15.228], [0.159, 0.727, 20.752], [6.877, 7.726, 22.122], [5.726, 2.477, 22.562], [4.286, 2.475, 21.042], [2.918, 9.468, 22.504], [3.95, 5.932, 18.877], [0.474, 5.977, 22.568], [8.868, 4.338, 16.842], [5.726, 5.98, 22.562], [6.067, 3.787, 17.213], [0.7, 0.433, 17.182], [6.878, 4.227, 22.128], [2.917, 5.972, 22.516], [4.026, 9.541, 18.911], [0.159, 4.225, 20.755], [9.543, 2.477, 21.034], [10.417, 5.973, 17.099], [2.881, 0.725, 20.557], [5.406, 4.225, 20.746], [2.918, 2.467, 22.521], [0.918, 4.138, 16.894], [9.545, 5.977, 21.03], [0.738, 8.107, 17.15], [0.474, 2.474, 22.571], [0.099, 2.007, 15.114], [4.026, 2.518, 18.736], [9.252, 2.434, 18.88], [5.675, 3.604, 14.638], [2.509, 4.184, 18.411], [7.656, 3.377, 15.498], [3.586, 4.467, 16.713], [5.067, 9.553, 17.243], [5.408, 7.723, 20.736], [4.289, 5.973, 21.041], [2.884, 7.713, 20.556], [8.165, 2.481, 22.5], [7.886, 7.794, 18.382], [6.736, 2.491, 19.175], [8.306, 1.739, 16.629], [1.626, 7.722, 22.141], [1.624, 4.222, 22.147], [8.134, 4.227, 20.543], [1.476, 9.476, 19.02], [4.948, 6.037, 17.119], [8.134, 0.731, 20.542], [6.875, 0.728, 22.125], [6.63, 6.059, 18.402], [2.447, 0.668, 18.463], [8.165, 9.478, 22.492], [10.384, 2.34, 17.088], [1.472, 2.428, 18.584], [7.712, 0.899, 18.43], [2.882, 4.215, 20.563], [0.475, 9.475, 22.569], [4.291, 9.473, 21.034], [9.281, 9.455, 18.694], [1.626, 0.723, 22.143], [8.735, 7.211, 16.608], [0.162, 7.728, 20.747], [7.68, 4.293, 18.548], [5.726, 9.477, 22.555], [8.166, 5.981, 22.494], [3.78, 7.786, 17.023], [8.136, 7.725, 20.54], [6.735, 9.528, 18.458], [1.41, 5.975, 18.555], [5.404, 0.727, 20.74], [4.422, 2.293, 15.84], [2.414, 7.741, 18.516], [3.444, 0.364, 16.666], [5.53, 2.506, 18.22], [3.334, 6.498, 13.79], [8.707, 3.333, 13.957], [0.248, 9.5, 17.949], [1.631, 0.676, 15.186], [6.288, 7.83, 16.574], [7.415, 6.973, 15.876], [5.789, 1.091, 17.254], [4.921, 1.15, 14.316], [10.189, 2.882, 13.891], [2.766, 0.055, 13.259], [1.02, 7.906, 15.579], [4.499, 6.099, 14.873], [7.014, 5.636, 15.175], [2.01, 4.412, 15.172]]}, "structure_after_r2SCAN": {"cell_angstrom": [10.5, 10.5, 28.0], "elements": "O O O O O Si Si O Si Si Si O Si Si O O O Si O Si Si O O Si Si Si O O O O O Si O O O O O O O O Si O O O Si O O O O O O O O Si O O O Si Si O Si Si Si O Si O Si O O O O O Hf O O O Hf O Hf O O O O O O O Hf O O O Hf Hf O O O O Hf O O O O O O Hf Hf O Hf O Hf O O Hf O O Hf Hf O O Hf O Hf O Hf O Hf O Hf O O Hf O Hf O O Hf O O O O O O O Hf Hf O Be Be O Be Mg O Be O O Be O Be O O Mg", "tags": "1010110000001111001011010011000100110011101000010101110010110100101101102112222212121122122122212121111111122221112221122112111222121212212112111111111111111111", "positions_angstrom": [[9.62, 7.695, 10.42], [6.463, 9.793, 5.429], [7.999, 6.72, 12.11], [7.145, 3.904, 5.809], [5.714, 5.504, 12.591], [9.329, 0.914, 9.191], [5.062, 9.721, 6.267], [4.737, 3.018, 6.353], [2.286, 0.317, 6.346], [1.471, 7.931, 7.615], [6.609, 5.971, 8.702], [3.157, 4.156, 8.083], [1.384, 4.96, 12.219], [9.367, 6.331, 11.246], [1.31, 8.245, 9.213], [0.715, 3.705, 12.953], [5.326, 6.929, 8.327], [5.747, 4.28, 6.544], [2.521, 5.443, 13.273], [3.699, 2.698, 7.542], [0.288, 8.819, 10.339], [4.258, 1.87, 11.637], [3.79, 0.089, 5.71], [5.565, 5.372, 14.158], [8.681, 3.822, 6.377], [6.807, 9.943, 8.696], [10.041, 10.207, 9.987], [3.037, 8.104, 13.221], [4.597, 8.189, 6.157], [6.177, 4.528, 8.095], [0.676, 4.201, 8.721], [3.779, 1.448, 10.122], [8.748, 3.639, 7.997], [8.982, 10.395, 5.489], [0.215, 6.108, 12.107], [6.641, 5.815, 10.252], [1.889, 9.407, 7.058], [8.011, 6.479, 7.981], [9.673, 2.324, 9.946], [7.702, 0.757, 9.122], [2.114, 3.858, 9.395], [4.516, 2.015, 8.761], [0.823, 6.609, 15.257], [9.978, 0.842, 7.706], [9.97, 1.032, 6.09], [5.452, 10.163, 7.806], [8.366, 7.775, 5.666], [2.352, 2.282, 9.911], [2.732, 6.909, 7.363], [1.064, 9.099, 11.738], [0.962, 0.732, 5.482], [1.076, 9.379, 14.467], [4.001, 10.257, 10.244], [1.956, 9.245, 13.085], [9.45, 2.54, 5.73], [2.49, 1.681, 7.22], [5.311, 7.755, 11.529], [7.912, 9.303, 6.008], [5.172, 9.324, 11.048], [6.465, 9.257, 10.078], [9.066, 6.73, 6.721], [6.434, 6.571, 11.631], [4.341, 6.862, 7.018], [4.889, 5.607, 6.113], [4.278, 0.801, 12.889], [9.337, 5.275, 6.039], [9.689, 3.814, 9.29], [5.308, 10.119, 12.442], [0.046, 7.358, 7.051], [2.134, 4.733, 10.768], [9.214, 4.981, 10.318], [7.828, 9.237, 7.641], [9.331, 9.753, 20.832], [8.987, 6.281, 18.7], [2.513, 2.688, 15.066], [-0.056, 1.004, 20.552], [6.662, 8.003, 21.923], [5.511, 2.753, 22.362], [4.072, 2.752, 20.842], [2.703, 9.745, 22.304], [3.744, 6.197, 18.688], [0.259, 6.254, 22.368], [8.705, 4.559, 16.654], [5.512, 6.257, 22.362], [5.878, 4.048, 17.055], [0.518, 0.675, 17.018], [6.663, 4.504, 21.928], [2.702, 6.248, 22.316], [3.828, 9.803, 18.713], [-0.056, 4.502, 20.555], [9.328, 2.754, 20.834], [10.228, 6.209, 16.891], [2.666, 1.002, 20.357], [5.192, 4.502, 20.546], [2.703, 2.744, 22.321], [0.739, 4.377, 16.698], [9.33, 6.254, 20.831], [0.552, 8.373, 16.971], [0.259, 2.751, 22.372], [-0.067, 2.221, 14.966], [3.842, 2.8, 18.54], [9.048, 2.704, 18.685], [5.52, 3.784, 14.514], [2.315, 4.448, 18.214], [7.52, 3.572, 15.299], [3.4, 4.72, 16.527], [4.871, 9.796, 17.041], [5.193, 8.0, 20.536], [4.074, 6.25, 20.841], [2.669, 7.99, 20.356], [7.95, 2.757, 22.3], [7.704, 8.057, 18.169], [6.547, 2.765, 19.018], [8.126, 1.965, 16.445], [1.411, 7.999, 21.941], [1.41, 4.498, 21.948], [7.919, 4.503, 20.343], [1.271, 9.729, 18.859], [4.777, 6.289, 16.953], [7.919, 1.008, 20.343], [6.66, 1.004, 21.925], [6.443, 6.326, 18.226], [2.246, 0.91, 18.286], [7.95, 9.754, 22.292], [10.21, 2.583, 16.927], [1.288, 2.684, 18.402], [7.486, 1.158, 18.245], [2.667, 4.491, 20.364], [0.26, 9.751, 22.369], [4.076, 9.75, 20.834], [9.088, 9.717, 18.5], [1.412, 1.0, 21.943], [8.561, 7.458, 16.4], [-0.053, 8.004, 20.547], [7.493, 4.552, 18.35], [5.512, 9.753, 22.355], [7.951, 6.257, 22.295], [3.594, 8.04, 16.837], [7.921, 8.001, 20.34], [6.532, 9.774, 18.251], [1.211, 6.231, 18.352], [5.19, 1.004, 20.54], [4.258, 2.537, 15.734], [2.212, 8.002, 18.32], [3.25, 0.597, 16.498], [5.353, 2.79, 18.064], [3.255, 6.715, 13.685], [8.583, 3.574, 13.772], [0.058, 9.756, 17.775], [1.484, 0.905, 15.044], [6.113, 8.066, 16.373], [7.239, 7.207, 15.684], [5.593, 1.359, 17.127], [4.851, 1.301, 14.293], [10.056, 3.097, 13.752], [2.732, 0.232, 13.116], [0.852, 8.155, 15.42], [4.404, 6.324, 14.74], [6.878, 5.832, 15.033], [1.835, 4.594, 14.986]]}, "run_times": ["melt and quench of 2 cells with the learned potential PET-MAD, 64 runs (160 atoms): 1,995 to 9,053 s each on 4 vCPUs (AMD EPYC, Intel Xeon).", "r²SCAN relaxation, 128 runs (160 atoms): 138 to 1,126 s each on 16 vCPUs (AMD EPYC, Intel Xeon).", "HSE06 single point, 4 runs (160 atoms): 583 to 738 s each on 16 vCPUs (Intel Xeon)."]}